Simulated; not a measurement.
{"formula": "Sc2HfNb3N6", "space_group": "C2/m", "property": "Bader charges", "method": {"name": "r²SCAN, with Bader's analysis of the density", "program": "our DFT code", "known_error": "In our tests on over 100 crystals, our DFT code's and VASP's mean charges of an element differed by 0.01 e in the median, and by about 0.3 e at most, in perchlorates, where our DFT code's match a calculation with all the electrons."}, "notes": ["A Bader charge is not an oxidation state: in a salt it's usually smaller, and in an alloy it also counts how the atoms share the space.", "Our own script averages the atoms' charges, and gives any maximum of the density on a bond between two like atoms of a non-metal or metalloid to those atoms.", "Electrons between the atoms, as in an electride, count as an atom's unless the density has a maximum there.", "The values leave out spin–orbit coupling."], "values": {"mean_charges_e": {"Sc": 1.79, "Hf": 2.24, "Nb": 1.79, "N": -1.86}, "mean_basin_volumes_Å3": {"Sc": 8.4, "Hf": 10.3, "Nb": 11.5, "N": 11.7}}, "structure": {"cell": {"a": 5.422, "b": 9.378, "c": 5.486, "beta": 108.97}, "sites": [["Sc", "4g", 0, 0.3335, 0], ["Hf", "2a", 0, 0, 0], ["Nb", "2d", 0, 0.5, 0.5], ["Nb", "4h", 0, 0.1778, 0.5], ["N", "4i", 0.2478, 0, 0.7458], ["N", "8j", 0.2466, 0.1653, 0.2422]], "relaxed_in": "r²SCAN", "starting_structure": "a calculated one from the Alexandria database"}, "ground_state": {"method": "r²SCAN", "program": "our DFT code", "energy_above_hull_meV_per_atom": 105, "magnetic_order": "none"}, "run_times": {"this_property": ["Our DFT code, r²SCAN single point with Bader charges (12 atoms, 9×9×9 k-mesh): 15 s on 16 vCPUs (AMD EPYC)."]}}